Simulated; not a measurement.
{"formula": "BaCoN3", "space_group": "C2/m", "property": "surface energy and band edges", "of": {"face": "(0 0 1)", "termination": "N, with N at 1.11 Å beneath it as cut"}, "method": {"name": "r²SCAN on a slab, with HSE06 for the band edges that are marked so", "program": "dft", "known_error": "Magnets with a gap are untested, and on ten faces of other crystals ionisation energies were on average 0.8 eV too low in r²SCAN and 0.4 eV off in HSE06, and up to 1.7 and 1.1 too low."}, "notes": ["The slab was started in the crystal's magnetic order, and no other was tried at the face.", "The moments are sizes, for each element's outermost atoms, however deep those lie. Each is within a sphere whose radius is about 0.4 of its atom's shortest bond, so a change in that bond at the face changes the value by that alone.", "The cut isn't flat, but goes round some atoms.", "The cut breaks 16.0 Ba–N (2.99 Å) bonds per nm², for the two new faces together.", "The slab's atoms weren't shaken in DFT, so any distortion that orders the orbitals at the face may have been missed. In our tests with a U on six faces whose ions have a choice of orbitals, shaking lowered two surface energies, by 12 and 23%.", "The slab is bare and stoichiometric. A learned potential (PET-OMat) chose its cut and starting positions, from which r²SCAN relaxed it, with its middle held. A reconstruction may have been missed.", "The remaining notes are on the crystal's structure and ground state.", "r²SCAN can choose the wrong magnetic order, or give one to a crystal that really has none."], "caution": "The crystal's structure or ground state is in some doubt; see the notes after the results.", "values": {"surface_energy_J_per_m2": 0.35, "ionisation_energy_eV": 4.28, "electron_affinity_eV": 3.75, "ionisation_energy_hse06_eV": 4.51, "electron_affinity_hse06_eV": 2.5, "gap_at_face_eV": 0.53, "tensile_surface_stress_averaged_over_directions_N_per_m": -0.1, "outer_atoms_move_out_from_slab_middle_A": {"N": -0.1}, "moment_within_spheres_of_topmost_atoms_μB": {"Co": 1.05}, "their_moment_within_spheres_in_the_crystal_μB": {"Co": 1.03}}, "structure": {"cell": {"a": 11.486, "b": 4.349, "c": 7.682, "beta": 100.87}, "sites": [["Ba", "4i", 0.1762, 0, 0.2788], ["Co", "4i", 0.4651, 0, 0.3585], ["N", "4i", 0.3541, 0, 0.993], ["N", "4i", 0.3803, 0, 0.533], ["N", "4i", 0.4032, 0, 0.1402]], "relaxed_in": "r²SCAN", "starting_structure": "a calculated one from the Open Quantum Materials Database", "slab": {"atoms": 60, "thickness_A": 22.6, "surface_cell": {"a": 6.14, "b": 8.69, "gamma": 110.6}}}, "ground_state": {"method": "r²SCAN", "program": "dft", "energy_above_hull_meV_per_atom": 0, "magnetic_order": "antiferromagnetic"}, "notes_on_the_results": {"notes": ["Another cut of this face gives 0.35 J/m².", "The remaining notes are on the crystal's structure and ground state.", "Without a U, the gap in r²SCAN of a compound with moments on an open d shell can be several times too narrow."]}, "run_times": {"this_property": ["The learned potential PET-OMat, first guess at the structure, which DFT may not use (20 atoms): 10 s on 4 vCPUs (AMD EPYC).", "The learned potential PET-OMat, screening and relaxations of candidate slabs, 4 runs: from 7 s (at most 96 atoms) to 7.2 min (at most 96 atoms, 12 faces) on 16 vCPUs, summing to 13 min.", "r²SCAN relaxation in a fixed cell, 10 runs (spin-polarised, cell with vacuum): from 42 s (40 atoms, 12 k-points, 6 steps) to 9.8 min (100 atoms, 3 k-points, 12 steps) on 16 vCPUs, summing to 30 min.", "r²SCAN single point, 18 runs (spin-polarised): from 9 s (20 atoms, 100 k-points) to 12 min (160 atoms, 8 k-points, cell with vacuum) on 16 vCPUs, summing to 42 min.", "r²SCAN single point with band energies, 7 runs (spin-polarised): from 6 s (20 atoms, 24 k-points, bands at 1 k-point) to 17 min (160 atoms, 8 k-points, bands at 11 k-points, cell with vacuum) on 16 vCPUs (Intel Xeon), summing to 39 min.", "HSE06 single point with band energies (20 atoms, 24 k-points, bands at 5 k-points, spin-polarised): 27 s on 16 vCPUs (AMD EPYC).", "HSE06 single point, 5 runs (spin-polarised, cell with vacuum): from 90 s (40 atoms, 6 k-points) to 17 min (100 atoms, 3 k-points) on 16 vCPUs, summing to 37 min.", "Together these used 43 vCPU-hours.", "These runs were for 5 cuts of its faces together."]}}